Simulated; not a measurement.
{"step": "CH3CH(CH3)OH* → CH3CH(CH2)OH* + H*", "covered_by": "(EtCp)*, 4 in the cell, or 2.3 a nm²", "abbreviations": {"EtCp": "ethylcyclopentadienyl, C7H9"}, "face": "Mo(110)", "about": "Part of a network of reactions for the thermal atomic layer deposition of Mo on itself. The slab was cut from the crystal at rev-vdW-DF2's lattice (a = 3.149 Å), and is 6.7 Å thick, with its lowest 50% of atoms held. In rev-vdW-DF2's tests of this slab with Cl, CO and an adatom, a finer k-mesh than the energies' moved an energy of adsorption by up to 0.03 eV (1.5%), a wider cell (where the site was the same) by 0.02 eV (0.8%), and more held layers by 0.02 eV (0.9%), where the percentages are of those energies' mean size. ", "method": "Plane-wave PAW DFT in our DFT code. rev-vdW-DF2 made the structures and vibrations, from starts that learned potentials proposed, and r²SCAN+rVV10, optB88-vdW and RPBE are single points on those structures. optB88-vdW is close kin to rev-vdW-DF2, so their agreement shows little. RPBE has no dispersion, so it binds large fragments too weakly, to the slab and to each other. A star marks what is adsorbed. Energies are electronic, with no zero-point energy unless they say so. PET-MAD ran with D3 dispersion. The slab is Mo100, with its lowest 50 atoms held, in a cell of 1.75 nm² by 25 Å, with a dipole correction. Its k-mesh is 2×2 shifted for structures and 3×3 for energies, which are extrapolated from a Gaussian smearing of 0.2 eV. Each energy had a search for lower electronic states. rev-vdW-DF2's also tested for a magnet, and the other methods have spin only where it found one. In a bond or a structure the slab's atoms are marked (s) and the layer's (l), and z is from the slab's highest atom under the layer alone. Atoms count as bonded within 1.22 times the sum of their covalent radii plus 0.1 Å, and hollows of different stacking aren't told apart. Wavenumbers are with the slab held still, so by the reduced mass the stretch of a bond to one of its atoms is too low, by up to about half where that atom is much the lighter. The layer is held still too, so the stretch of a heavy atom's bond to one of its light atoms can be several times too low. The layer's copies are spectators, and whatever the equation names is added to them. Every structure has that same count, which stay whole on the slab but are arranged anew, and its energy is taken against the layer alone, as its own search arranged it, which needn't be the lowest way. What is added can squeeze the spectators into the rest of a small cell, which can cost more than on a wide face at this coverage. Only a metal atom that is added, bare or in a complex, may bond to spectators, and not if one of its ligands is their like. Any other bond to one counts as another species, and so as another step. Whether such a layer would form, or last at a process's temperature, isn't tested here. Each reactant and product is at its lowest found, in a cell of its own with the whole layer.", "the_layer_alone_in_rev-vdW-DF2": {"copies_by_their_bonds": {"C to 1 Mo; C to 2 Mo (×4)": 3, "C to 1 Mo (×2); C to 2 Mo; C to 3 Mo (×2)": 1}}, "search": "The learned potential PET-MAD began 18 scans and 40 guesses with the bonds half made, tried tops in 112 further arrangements of the spectators, and refined the lowest. DFT tried 3 of its lowest paths, and a lower one may exist. Moves between sites, of the spectators too, are taken to be faster than the step.", "known_errors": ["Against 15 barriers of small molecules on Ru, Rh, Ir and NiAl, derived from measurements (three are those of functionals that match molecular beams, one of them RPBE), the mean absolute error was 0.41 eV (46% of the mean size) in rev-vdW-DF2, 0.50 (55%) in r²SCAN+rVV10, 0.35 (39%) in optB88-vdW and 0.16 (18%) in RPBE. On average rev-vdW-DF2 put the 7 from the gas 0.56 eV (77%) too low, the 5 splittings on the surface 0.29 eV (31%) too low and the 3 recombinations 0.28 eV (22%) too high. In rev-vdW-DF2, 29 differences between them of over 0.2 eV (0.87 on average) were 58% off, and 86% had the right sign. So rev-vdW-DF2 missed our pass mark (0.2 eV and 25%, with differences under 50% off and 85% right in sign). RPBE met it. Trends between faces are barely tested. No measured case had a halogen, a precursor or a large ligand, or was on Mo or a silicide.", "That check is of clean faces. Among spectators only two values were checked, water's binding among O on Ru and CO's barrier to burning among O on Rh (with 0.44 of a layer, against the measured 0.5), and the mean absolute error was 0.18 eV (20% of the mean size) in rev-vdW-DF2, 0.33 (37%) in r²SCAN+rVV10, 0.18 (21%) in optB88-vdW and 0.27 (30%) in RPBE. These are too few for a pass.", "A lower arrangement may exist. A fragment that is no step's reactant has seldom had such a start.", "Of 161 random states and tops on covered faces, a search twice as long from another seed found one lower by over 0.1 eV for 29 (18%), by 1.12 eV at most, and only a higher one for 25. It found one for 1 of the 2 that had none.", "In 14 random cases with no spin in the narrower cells, VASP's r²SCAN+rVV10 gave the saddles' heights over their two ends within 0.008 eV of this program's on average (1.0% of their mean size), and 0.04 eV at worst."], "outcome": "The top is a saddle that was converged on DFT's forces, with a negative curvature along its mode. DFT relaxations from its two sides gave the structures before and after it. Those could stop at 0.05 eV/Å, so either may be a shelf and no true minimum.", "top_above_the_reactants_eV": {"covered": {"rev-vdW-DF2": 0.99, "r²SCAN+rVV10": 0.98, "optB88-vdW": 1.1, "RPBE": 1.59, "range": "0.61 eV, 52% of their mean size (0.12 eV without RPBE)"}, "clean": {"rev-vdW-DF2": 0.69, "r²SCAN+rVV10": 0.69, "optB88-vdW": 0.77, "RPBE": 0.97}}, "top_above_the_free_molecule_eV": {"covered": {"rev-vdW-DF2": 0.37, "r²SCAN+rVV10": 0.21, "optB88-vdW": 0.34, "RPBE": 2.04, "range": "1.83 eV, 247% of their mean size (0.16 eV without RPBE)", "signs": "agree"}, "clean": {"rev-vdW-DF2": -0.34, "r²SCAN+rVV10": -0.5, "optB88-vdW": -0.31, "RPBE": 0.84}}, "rise_of_the_top_from_the_clean_face_eV": {"rev-vdW-DF2": 0.71, "r²SCAN+rVV10": 0.71, "optB88-vdW": 0.65, "RPBE": 1.2, "range": "0.55 eV, 67% of their mean size (0.06 eV without RPBE)", "signs": "agree"}, "rates": {"about": "By transition-state theory, at kT/h over the highest in free energy of the top and the two sides, with no tunnelling, diffusion or count of equivalent paths. Where two fragments meet, a constant is per site, and is to be multiplied by both coverages. The adsorbate's atoms vibrate harmonically on a rigid slab, with imaginary modes and those under 50 cm⁻¹ raised to that, which understates the entropy of what is loosely bound. They leave out the layer's own vibrations and the entropy of its arrangements. The products apart have no energy here, so no rise to them is counted.", "°C": [200, 300, 400], "forward": {"rev-vdW-DF2_zero_point_change_to_the_top_eV": -0.15, "rev-vdW-DF2_prefactor_over_the_top_at_300_°C_per_s": "1.2e+12", "log10_rate_constant_per_s": {"rev-vdW-DF2": [3.1, 4.7, 5.9], "r²SCAN+rVV10": [3.2, 4.8, 5.9], "optB88-vdW": [2.0, 3.8, 5.0], "RPBE": [-3.2, -0.5, 1.4], "range": [6.4, 5.3, 4.5], "range_without_RPBE": [1.2, 1.0, 0.9]}}, "from_the_gas": {"about": "Of an ideal gas that is trapped at every collision, and then either leaves or takes this step, on 15 sites a nm². It assumes a free way to where the path begins, which may be a ready hole in the layer, so the real chance may be orders of magnitude lower.", "collisions_per_site_and_s_at_10_Pa": [10000.0, 9500.0, 8700.0], "log10_chance_per_collision_if_the_way_in_is_free": {"rev-vdW-DF2": [-8.4, -7.7, -7.2], "r²SCAN+rVV10": [-6.7, -6.3, -6.1], "optB88-vdW": [-8.0, -7.4, -7.0], "RPBE": [-26.1, -22.4, -19.7], "range": [19.4, 16.1, 13.6], "range_without_RPBE": [1.7, 1.4, 1.1]}}}, "in_rev-vdW-DF2": {"apart": {"CH3CH(CH3)OH*": "O to 1 Mo", "H*": "H to 3 Mo"}, "along_the_path": {"before": {"eV_against_the_top_on_the_structures_mesh": -0.86, "parting_C7–H8_Å": 1.1, "bonded": "O to 1 Mo"}, "top": {"eV_against_the_top_on_the_structures_mesh": 0.0, "parting_C7–H8_Å": 1.51, "bonded": "C to 1 Mo; H to 2 Mo; O to 1 Mo"}, "after": {"eV_against_the_top_on_the_structures_mesh": -0.35, "parting_C7–H8_Å": 2.1, "bonded": "C to 1 Mo; H to 3 Mo; O to 1 Mo"}}, "at_the_top": {"bonds_to_the_slab_Å": {"C7–Mo(s)": [2.52], "H8–Mo(s)": [1.82, 2.03], "O11–Mo(s)": [2.27]}, "own_bonds_Å": {"C1–C5": 1.52, "C5–C7": 1.51, "C5–O11": 1.48}, "bader_charge_e": -0.43, "bader_charges_e": {"C1": 0.02, "C5": 0.4, "C7": -0.2, "O11": -1.07}, "work_function_eV": {"the_layer_alone": 3.34, "with_it": 3.29}, "wavenumbers_cm-1": "911i 72 115 188 208 220 244 285 392 420 482 496 605 688 749 887 928 1015 1025 1065 1154 1218 1275 1354 1355 1412 1432 1440 1665 2898 2925 2960 2995 3016 3088 3593", "to_the_nearest_spectators_Å": ["H6–H(l) 1.78", "H9–H(l) 1.84", "H12–H(l) 1.89"], "structure_Å": "C1 0.00 0.00 4.43; H2 0.86 0.60 4.76; H3 -0.01 -0.92 5.03; H4 -0.92 0.56 4.65; C5 0.08 -0.34 2.95; H6 1.03 -0.87 2.73; C7 -1.10 -1.14 2.44; H8 -1.47 -0.31 1.23; H9 -2.01 -0.86 3.00; H10 -0.94 -2.21 2.59; O11 0.17 0.93 2.19; H12 0.95 1.43 2.51; Mo(s) -1.41 -1.64 -0.01; Mo(s) -2.43 0.88 -0.11; Mo(s) 0.36 0.86 -0.08; H(l) 1.05 -2.60 2.32; H(l) -3.57 -0.10 2.39; H(l) 2.62 0.61 2.85"}}, "notes": ["Some of the clean face's values are from a cell of another width.", "In RPBE the reactant lies above the free molecule at this structure, so barriers and rates from that state mean little there."], "run_times": ["a search for a fragment's layers with the learned potential PET-MAD (244 atoms): 8,285 s on 16 vCPUs (AMD EPYC).", "anneals by molecular dynamics, and relaxations with a learned potential, and not DFT (164 atoms): 132 s on one shared H100.", "relaxations with a learned potential, and not DFT (164 atoms): 2 s on one shared H100.", "rev-vdW-DF2 relaxation of a slab in our DFT code, 4 runs (164 atoms): 325 to 925 s each on 16 vCPUs (AMD EPYC).", "a run of our DFT code that needed more memory, 2 runs (164 to 176 atoms): 298 to 347 s each on 16 vCPUs (AMD EPYC).", "rev-vdW-DF2 single point on a slab in our DFT code, with a search for lower electronic states, 2 runs (164 to 176 atoms): 299 to 366 s each on 32 vCPUs (AMD EPYC).", "a search for a fragment's poses with the learned potential PET-MAD (112 atoms): 596 s on 16 vCPUs (AMD EPYC).", "a search for a step's saddles with the learned potential PET-MAD, 2 runs (112 to 176 atoms): 907 to 2,486 s each on 16 vCPUs (AMD EPYC, Intel Xeon).", "a search for a fragment's poses among spectators with the learned potential PET-MAD (176 atoms): 898 s on 16 vCPUs (Intel Xeon).", "rev-vdW-DF2 search for a saddle and its ends in our DFT code, with the learned potential PET-MAD choosing the steps (176 atoms): 5,374 s on 16 vCPUs (Intel Xeon).", "rev-vdW-DF2 single point on a slab in our DFT code, with a search for lower electronic states, 2 runs (164 atoms): 218 to 1,869 s each on 16 vCPUs (Intel Xeon).", "r²SCAN+rVV10 single point on a slab in our DFT code, with a search for lower electronic states, 2 runs (164 to 176 atoms): 374 to 633 s each on 16 vCPUs (AMD EPYC, Intel Xeon).", "optB88-vdW single point on a slab in our DFT code, with a search for lower electronic states, 2 runs (164 to 176 atoms): 129 to 138 s each on 16 vCPUs (AMD EPYC).", "RPBE single point on a slab in our DFT code, with a search for lower electronic states, 2 runs (164 to 176 atoms): 99 to 348 s each on 16 vCPUs (AMD EPYC, Intel Xeon).", "rev-vdW-DF2 force constants of an adsorbate by finite differences in our DFT code, 2 runs (176 atoms): 1,499 to 2,114 s each on 16 vCPUs (AMD EPYC, Intel Xeon)."]}